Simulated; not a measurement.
{"formula": "Li5La5Si4N12", "space_group": "P-4b2", "property": "doping limits", "method": {"name": "r²SCAN supercells of the charged native defects, at one k-point, corrected for their size, and set against HSE06's band edges", "program": "VASP 6.6.1, with our DFT code for the band edges and the permittivity, and pydefect 0.10.1 for the correction", "known_error": "Where two crystals' limits differed by 0.75 eV or more, the one with the lower value had reached the higher measured carrier density in 26 of 26 p-type pairs, mostly against three oxides, and 36 of 47 n-type ones, and in wide gaps the limits can be too hopeful by 0.7 eV or more."}, "notes": ["The limits are from vacancies of Li, La, Si and N; interstitial Li, La, Si and N; the antisites N on Li, N on La, N on Si, Li on N, La on N, La on Li, Si on N, Si on Li, Si on La, Li on La and Li on Si. Of the sites of N, only three were calculated. Net charges are in brackets, with any spin. With its electrons paired, each is taken at its usual charges, or, if it has none, at growing charges of both signs, up to one that is too great for it, and beyond 4 only as far as its ions' full charges lead. Unpaired electrons are tried where one of those states has a level for them. A listed state needn't be the defect's stable one anywhere in the gap, and at a high charge may include carriers that the host traps beside it. The supercell has 104 atoms, and its images lie 11.2 Å apart. There, at one mean-value k-point, away from Γ, VASP relaxed 233 defect structures with PBEsol, and then, with r²SCAN, each defect's best at each charge that it held. A relaxation stops, often at its first step in the second functional, once it is predicted to gain under 4 meV more in the first or 8 meV in the second, and that gain is counted. One that runs out of steps may have up to 50 meV left. The size correction (after Kumagai and Oba) uses a static permittivity of 17.3 to 18.5 by axis.", "A limit is the Fermi level at which the first of these native defects costs nothing, and says nothing of whether a dopant dissolves or is shallow.", "The remaining notes are on the crystal's structure and ground state.", "The gap in r²SCAN is typically 20 to 30% too narrow, by our tests."], "values": {"host_band_gap_eV": 3.54, "p_type_limit_above_valence_band_eV": 1.06, "n_type_limit_below_conduction_band_eV": 0.23, "growth_for_these_limits": "the best for each doping"}, "structure": {"cell": {"a": 11.043, "c": 5.586}, "sites": [["Li", "2c", 0, 0.5, 0], ["Li", "8i", 0.1153, 0.293, 0.1443], ["La", "2d", 0, 0.5, 0.5], ["La", "8i", 0.1178, 0.8773, 0.2672], ["Si", "8i", 0.1105, 0.7323, 0.7628], ["N", "4g", 0.2128, 0.7128, 0], ["N", "4h", 0.1722, 0.6722, 0.5], ["N", "8i", 0.0301, 0.3325, 0.8051], ["N", "8i", 0.1062, 0.8909, 0.734]], "relaxed_in": "r²SCAN", "starting_structure": "a calculated one from the Materials Project"}, "ground_state": {"method": "r²SCAN", "program": "our DFT code", "energy_above_hull_meV_per_atom": 0, "magnetic_order": "none"}, "notes_on_the_results": {"notes": ["Aligned by the mean electrostatic potential, HSE06's valence-band top lies 0.54 eV below r²SCAN's, and its conduction-band bottom 0.11 eV above r²SCAN's, whose gap is 2.89 eV with the supercell's settings. The chemical potentials are bounded by the crystal's competing phases, calculated in our DFT code with r²SCAN at 0 K, and by N₂ at 1000 K and 1 bar, with free energies from CODATA and the NIST-JANAF tables. Any lower form of its own formula is ignored.", "p-type limit: 1.06 eV, counted from the valence-band top into the gap. With the Fermi level there, Si on Li (3+) costs nothing. This is in the growth that favours p-type doping most, with chemical potentials, counted from the elements at 0 K, of −0.42 eV for Li, −2.03 eV for La, −2.89 eV for Si and −1.03 eV for N, in equilibrium with N₂ gas at 1000 K and 1 bar, solid LaN from our own calculations and solid Li₅SiN₃ from our own calculations. The limit depends on how stable solid LaN and solid Li₅SiN₃ really are, for which only a predicted structure was used.", "In that growth, with the Fermi level at the valence-band top, the formation energies, in the order in which the donors would pin it, are −3.19 eV for Si on Li (3+), −2.07 eV for La on Li (2+), −0.87 eV for interstitial Li (+), −2.36 eV for Li on N (3+, spin 1/2), −3.07 eV for Li on N (4+), −2.28 eV for the N vacancy (3+), −1.31 eV for the N vacancy (2+, spin 1/2), −1.26 eV for Li on N (2+), −2.37 eV for La on N (5+, spin 1/2), −2.82 eV for La on N (6+), −1.85 eV for La on N (4+), −1.84 eV for Si on N (5+), −2.03 eV for Si on N (6+, spin 1/2), −2.10 eV for Si on N (7+), −1.19 eV for interstitial Si (4+), −0.54 eV for Si on N (4+, spin 1/2), 0.03 eV for the N vacancy (+), 0.57 eV for La on N (3+, spin 1/2), 0.76 eV for interstitial La (3+), 0.80 eV for Si on N (3+), 1.16 eV for interstitial N (3+), 2.03 eV for N on Li (4+), 2.41 eV for N on Si (4+, spin 1/2), 1.26 eV for interstitial N (2+, spin 1/2), 1.96 eV for N on Li (3+, spin 1/2), 0.72 eV for La on Li (+, spin 1/2), 1.69 eV for N on Li (2+), 3.39 eV for N on Si (3+), 4.34 eV for N on La (3+, spin 1/2), 1.59 eV for Li on N (+, spin 1/2), 3.18 eV for La on N (2+), 3.24 eV for interstitial La (2+, spin 1/2), 1.71 eV for interstitial N (+, spin 1), 1.80 eV for Si on La (+), 3.67 eV for Si on N (2+, spin 1/2), 4.76 eV for N on La (2+), 5.20 eV for N on Si (2+, spin 1/2), 2.97 eV for N on Li (+, spin 1/2), 3.77 eV for N on Si (+), 5.09 eV for Si on N (+), 6.19 eV for N on La (+, spin 1/2) and 6.42 eV for La on N (+, spin 1/2). Where a defect costs more at a greater charge, by these energies it never takes that charge with the Fermi level in the gap. For a lower form of La on N (6+) and a lower form of Si on N (7+) there is only a rough estimate from PBEsol, by which each would pin the Fermi level later. Si on Li (3+) has 4 N at 1.78 Å, where Li had 4 N at 2.17 Å.", "n-type limit: 0.23 eV, counted from the conduction-band bottom into the gap. With the Fermi level there, the Li vacancy (−) and Li on Si (3−) cost nothing. This is in the growth that favours n-type doping most, with chemical potentials, counted from the elements at 0 K, of −0.02 eV for Li, −0.75 eV for La, −1.15 eV for Si and −2.31 eV for N, in equilibrium with solid LaN from our own calculations and solid Li₂₁Si₅ from the Materials Project.", "In that growth, with the Fermi level at the conduction-band bottom, the formation energies, in the order in which the acceptors would pin it, are −0.23 eV for the Li vacancy (−), −0.68 eV for Li on Si (3−), −0.16 eV for Li on La (2−), 0.48 eV for the La vacancy (3−), 1.59 eV for the Si vacancy (4−), 1.96 eV for N on Li (4−), 1.64 eV for interstitial N (3−), 1.23 eV for Li on Si (2−, spin 1/2), 2.54 eV for N on Li (3−, spin 1/2), 3.43 eV for N on La (4−), 4.46 eV for N on Si (5−), 2.96 eV for the Si vacancy (3−, spin 1/2), 4.09 eV for N on Si (4−, spin 1/2), 3.36 eV for Si on N (3−), 2.40 eV for N on Li (2−), 2.43 eV for interstitial N (2−, spin 1/2), 3.90 eV for N on La (3−, spin 1/2), 2.76 eV for the La vacancy (2−, spin 1/2), 2.98 eV for Si on N (2−, spin 1/2), 4.61 eV for N on Si (3−), 1.78 eV for the N vacancy (−), 4.03 eV for Li on N (2−), 8.13 eV for La on N (4−), 7.44 eV for La on N (3−, spin 1/2), 5.18 eV for N on La (2−, spin 1), 2.80 eV for interstitial N (−), 2.81 eV for Li on La (−, spin 1/2), 2.82 eV for Si on N (−), 5.76 eV for N on Si (2−, spin 1/2), 6.40 eV for La on N (2−), 3.99 eV for N on Li (−, spin 1/2), 6.25 eV for La on N (−, spin 1/2), 6.95 eV for N on La (−, spin 1/2) and 7.90 eV for N on Si (−). Where a defect costs more at a greater charge, by these energies it never takes that charge with the Fermi level in the gap. Around the Li vacancy (−), one Li atom nearby moves 1.1 Å, to lie between two empty sites, and then has 3 N at 1.89 to 2.10 Å.", "HSE06 often falls short in a gap this wide. DD-RSH-CAM, a hybrid whose exact exchange follows the crystal's screening in r²SCAN, puts the band edges 4.0 eV apart, by our DFT code and without spin–orbit coupling. With its edges in place of HSE06's, the same defects would give a p-type limit of 1.29 eV and an n-type limit of 0.46 eV. In our tests on four oxides and nitrides, published n-type limits lay within about 0.2 eV of DD-RSH-CAM's, and three p-type ones between the two hybrids'.", "N on La (4+) is left out, since it doesn't hold that charge here, and takes electrons from the valence band or from distant atoms. The N vacancy (3−), the N vacancy (2−), N on La (6−), N on La (5−), N on Si (7−), N on Si (6−), Li on N (4−), Li on N (−) and Li on N (3−) are left out, since each doesn't hold that charge here, and gives electrons to the conduction band or to distant atoms. Whether a defect holds a charge was tested only in PBEsol or r²SCAN, so a state that is left out might be held with the Fermi level between r²SCAN's band edge and HSE06's. One of the runs for each of N on La (6−) and N on Si (−) gave no usable energy, so a cheaper form may have been missed. A hole or an electron in a wide orbital that is made of a band's own states is taken to move with that band's edge from r²SCAN to HSE06. The formation energies above include that change, which is 0.54 eV for N on Li (3+, spin 1/2), 0.21 eV for La on N (+, spin 1/2), 0.21 eV for the N vacancy (−), 0.21 eV for Li on N (2−), 0.54 eV for Li on La (−, spin 1/2), 0.21 eV for La on N (4−), 0.11 eV for La on N (3−, spin 1/2), 0.21 eV for Si on N (3−) and 0.11 eV for Si on N (2−, spin 1/2)."]}, "run_times": {"this_property": ["Our DFT code, r²SCAN single point (52 atoms, 12 k-points): 20 s on 4 vCPUs (Intel Xeon).", "Our DFT code, HSE06 single point with band energies (52 atoms, 12 k-points, bands at 2 k-points): 3.7 min on 32 vCPUs (Intel Xeon).", "Our DFT code, r²SCAN single point with band energies (52 atoms, 32 k-points, bands at 4 k-points): 20 s on 16 vCPUs (Intel Xeon).", "Our DFT code, r²SCAN DFPT Γ-point phonons, permittivity and Born charges with their ground state (52 atoms, 24 k-points, further k-points of its own for the field's response): 1.8 min on 16 vCPUs (AMD EPYC).", "pydefect, finite-size charge corrections, 311 runs: 2 to 4 s each on 4 vCPUs, summing to 13 min.", "Our DFT code, r²SCAN DFPT permittivity and Born charges with their ground state (52 atoms, 24 k-points, further k-points of its own for the field's response): 54 s on 16 vCPUs (Intel Xeon).", "Our DFT code, RPA@r²SCAN dielectric matrix at one q-point with its ground state (52 atoms, 2 k-points, 2,841 empty bands, 100 eV screening cutoff): 7.3 min on 16 vCPUs (Intel Xeon).", "Our DFT code, DD-RSH-CAM single point (52 atoms, 12 k-points): 3.2 min on 32 vCPUs (Intel Xeon).", "Our DFT code, DD-RSH-CAM's screened stand-in single point with band energies (52 atoms, 12 k-points, bands at 2 k-points): 6.7 min on 32 vCPUs (Intel Xeon).", "Its runs, timed or not, include those on the perfect crystal, and any on an element, but not those behind its hull of competing phases."]}}